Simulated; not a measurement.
{"formula": "Cu2MoSe4", "space_group": "P-42m", "property": "point defect", "of": {"defect": "Ta on Mo's site"}, "method": {"name": "r²SCAN+rVV10 supercell at one k-point, searched from several starting structures in PBEsol, corrected for its size, and set against HSE06's band edges", "program": "VASP 6.6.1, with our DFT code for the band edges and the permittivity, and pydefect 0.10.1 for the correction", "known_error": "Twenty-four acceptors' levels were 0.26 eV from measured ones on average, and mostly too deep; formation energies were 0.5 eV off for Schottky and Frenkel pairs, nearly all in halides, and a like calculation of neutral oxygen vacancies was 0.8 eV off."}, "notes": ["Charges from +1 to −1 were calculated, in a supercell of 56 atoms whose images lie 11.0 Å apart. There, at one mean-value k-point, away from Γ, VASP relaxed nine defect structures with PBEsol, and then, with r²SCAN+rVV10, the best at each charge that the defect held. A relaxation stops, often at its first step in the second functional, once it is predicted to gain under 4 meV more in the first or 8 meV in the second, and that gain is counted. One that runs out of steps may have up to 50 meV left. The size correction (after Kumagai and Oba) uses a static permittivity of 6.4 to 8.6 by axis.", "Where Ta has a partly filled d or f shell, its levels are less sure, since r²SCAN misplaces such a shell.", "Spin–orbit coupling is left out, though it is strong in the 5d shell of Ta, so any level or spin that involves that shell is less sure.", "The remaining notes are on the crystal's structure and ground state.", "r²SCAN+rVV10 puts Cu's and Ag's filled d levels too high, so such a compound's gap is typically 0.6 to 1.1 eV too narrow, and can close."], "caution": "Some of these results are doubtful; see the notes after them.", "values": {"host_band_gap_eV": 1.35, "stable_charges": [0, -1], "transition_levels": [{"charges": "0/-1", "above_valence_band_eV": 0.13, "below_conduction_band_eV": 1.22, "kind": "probably a shallow acceptor"}], "formation_energy_with_fermi_level_at_valence_band_top_eV": {"0": 0.95, "-1": 1.08}, "formation_energy_with_fermi_level_in_mid_gap_eV": 0.4, "growth_for_these_energies": {"favours_the_defect": "most", "chemical_potentials_from_elements_at_0_K_eV": {"Ta": -3.34, "Mo": -2.13}, "in_equilibrium_with": ["the phases into which the crystal would decompose, in its place", "solid CuSe from our own calculations", "solid MoSe₂ from the Materials Project", "solid CuSe₂ from the Materials Project", "solid Cu₃TaSe₄ from the Materials Project"]}, "unpaired_electrons": {"0": 1, "-1": 0}}, "structure": {"cell": {"a": 5.497, "c": 5.48}, "sites": [["Cu", "2e", 0.5, 0, 0], ["Mo", "1a", 0, 0, 0], ["Se", "4n", 0.2441, 0.2441, 0.2566]], "relaxed_in": "r²SCAN+rVV10", "starting_structure": "a calculated one from the Alexandria database"}, "ground_state": {"method": "r²SCAN+rVV10", "program": "our DFT code", "energy_above_hull_meV_per_atom": 45, "magnetic_order": "none"}, "notes_on_the_results": {"notes": ["Aligned by the mean electrostatic potential, HSE06's valence-band top lies 0.35 eV below r²SCAN+rVV10's, and its conduction-band bottom 0.17 eV above r²SCAN+rVV10's, whose gap is 0.83 eV with the supercell's settings. Unless it is said below, a deep level stays put while those edges move, so its depth changes by that edge's shift.", "At a charge of 0 the hole has a wide orbital made of the band's own states, so that hole's energy is counted from the valence-band top, and moves with it from r²SCAN to HSE06.", "At a charge of −1, it has 4 Se at 2.43 Å and 4 Cu at 2.78 Å, where Mo had 4 Se at 2.36 Å and 4 Cu at 2.75 Å. At a charge of 0, with one unpaired electron, it has 4 Se at 2.43 Å and 4 Cu at 2.78 Å, where Mo had 4 Se at 2.36 Å and 4 Cu at 2.75 Å.", "These energies put the crystal 45 meV per atom above its competing phases of other formulas, so it is taken as level with them, which narrows the chemical potentials' range or fixes them.", "These further numbers aren't settled. At a charge of 0 the search for a trapped hole found one that is bound by 0.37 eV, but only 15% of it lies on its leading atom. The distortion that traps the hole costs 0.09 eV, so that its light would peak at 0.89 eV.", "With the Fermi level at the valence-band top, the formation energy is 1.19 eV at a charge of +1. By these runs that charge is never stable, and in a larger cell the defect may not keep it.", "With the Fermi level less than 0.27 eV below the conduction-band bottom its energy is below zero, so it would form until it had pushed the Fermi level back.", "The level (0/−1) is probably shallow, since nearly all of its depth is the correction for the cell's size. Only the nearest neighbours are listed, so longer bonds may be left out.", "The remaining notes are on the crystal's structure and ground state.", "Another structure of this formula, one built by analogy with a form of Cu₂WSe₄, in space group I-42m, lies 8 meV per atom below the crystal."]}, "run_times": {"this_property": ["Our DFT code, r²SCAN single point, 2 runs (7 atoms): 7 s (54 k-points) and 14 s (250 k-points) on 4 vCPUs (AMD EPYC).", "Our DFT code, r²SCAN single point with band energies, 4 runs (7 atoms): from 11 s (108 k-points, bands at 4 k-points) to 22 s (128 k-points, bands at 99 k-points) on 4 vCPUs, summing to 61 s.", "Our DFT code, HSE06 single point with band energies (7 atoms, 5×5×5 k-mesh, bands at 6 k-points): 60 s on 16 vCPUs (AMD EPYC).", "Our DFT code, r²SCAN DFPT Γ-point phonons, permittivity and Born charges with their ground state (7 atoms, 128 k-points, further k-points of its own for the field's response): 34 s on 16 vCPUs (AMD EPYC).", "pydefect, finite-size charge corrections, 13 runs: 2 to 3 s each on 4 vCPUs, summing to 33 s.", "Its runs, timed or not, include those on the perfect crystal, and any on an element, but not those behind its hull of competing phases."]}}